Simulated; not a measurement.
{"property": "hyperfine couplings of a paramagnetic defect, as ESR and ENDOR would see them", "host": "bixbyite In₂O₃", "formula": "In2O3", "defect": "N on a site of O next to a vacancy of In", "symbol": "N_O–v_In", "charge": 0, "spin_S": "1", "lies_on": "site 2 of In's 2 kinds (6 O at a mean 2.19 Å in the crystal)", "method": "Every coupling is calculated by DFT, and not measured, in the plane-wave PAW program VASP 6.6.1 (a patched build), with the tensors as in Szász, Hornos, Marsman and Gali (Phys. Rev. B 88, 075202). Each is under its method's name: the screened hybrid HSE06; DD-PBE0, an unscreened hybrid with a share of 1/ε∞ = 0.232 of exact exchange (with ε∞ from r²SCAN in our DFT code); the meta-GGA r²SCAN; or the GGA PBEsol. With less exact exchange a trapped carrier tends to spread further. The cell has 160 sites, on r²SCAN's lattice from our DFT code, with one mean-value k-point, a cutoff of 400 eV and the PAW files In_d, N and O. The starting structure and the spin came from an earlier search over sites, shapes and spins, in r²SCAN and HSE06 in our DFT code. HSE06 relaxed it at that spin, aiming at forces under 0.05 eV/Å. Each method was then made self-consistent at that one structure and spin, from HSE06's orbitals. To show the one k-point's error, which is probably smaller in the hybrids, PBEsol was also run on a 2×2×2 Monkhorst–Pack mesh. The contact term includes VASP's perturbative term for the core's polarisation at N and O, which VASP finds with a GGA's potential in every method. It leaves out the frozen core's polarisation at In. The calculation is scalar-relativistic, with no spin–orbit coupling, and so has no g shift and no orbital term. It has no vibrations either. Nuclear spins, moments and abundances are from EasySpin's table, after Stone (IAEA INDC(NDS)-0658 and 0650).", "lab_check": "For nuclei other than transition-metal guests' own, the method passed its check against 73 measured couplings of 45 centres: HSE06's median error in a coupling's size was 7%, with 65 within 30%. DD-PBE0's was 7%, r²SCAN's 10% and PBEsol's 19%. HSE06's median error in 16 measured quadrupole couplings' sizes was 8%, and 58 of 71 centres had the point group of their source's model. Signs weren't checked, and many of the measured values were read from abstracts or from others' tables. Another 8 measured centres have no finished calculation.", "known_error": "In tests in HSE06 on a few centres, the largest coupling of the atom with the most spin changed by up to 7% in a cell twice as large (5 centres, in SiC, AlN, Si₃N₄ and HfO₂), by up to 3% with a higher cutoff and finer grids (9 centres), and by under 1% when relaxed further (10). In the first two of those tests, weaker couplings changed by up to 11% and 6%. All of those were at the Γ point. For five more centres in smaller cells of InGaZnO₄, In₂O₃ and ZnO, three of them at a mean-value point, the higher cutoff and finer grids changed none by over 4%. In narrower gaps the spin reaches further, and the errors are larger: for Se⁺ in Si, in PBEsol, 512 sites on a mesh changed the nearest Si's coupling by about 20%, and a weaker one by over a factor of two. Each PAW file was tested on a few small radicals or free ions, against all-electron X2C in PySCF in the same functional, with the coupling's operator by our own code. Each isotope below has VASP's error in a for the worst test with s-like spin, and for the worst with pure p or d spin, whose a comes from polarisation alone, where there was such a test. Those errors are percentages of the all-electron HSE06 value, and a positive one lies on the side away from zero. With p or d spin, much of r²SCAN's and PBEsol's difference from HSE06 in a is this error in the core's treatment, so b and the atoms' spins compare the functionals more fairly. The field gradients weren't tested in that way. Quadrupole couplings of B, Zn, Ga, Ge and In may be somewhat off. Searching 61 defects again, with three times the random moves, found a lower state at 7 of their 183 stable charges (4%).", "definitions": "Couplings are for H = S·A·I, with the state's whole spin S, and include the sign of the isotope's magnetic moment. The isotropic part a is the contact term. The axial part b is half of the dipolar principal value of largest size, so an axial tensor has a + 2b along its axis and a − b across it. At g = 2, 28.0 MHz splits a line by 1 mT. Vzz is the electric field gradient's principal value of largest size, and η is |Vxx − Vyy|/|Vzz|. In the methods other than HSE06, b and Vzz are from the principal values whose axes lie nearest to HSE06's. An atom's spin is the net spin, in electrons, of all the space that is nearer to it than to any other atom, so a vacancy's is shared among its neighbours. The parts by angular momentum are those within its PAW sphere, which misses much of a diffuse orbital and can take in some of a neighbour's. Places are in Å from the defect's middle. They and the axes are in the Cartesian frame of the primitive cell below. A small v is a vacancy.", "structure_in_HSE06": {"in_words": "One N lies 0.79 Å from a 4-fold site of O, with 1 O at 1.24 Å and 2 In at 2.50 to 2.54 Å. A 6-fold site of In is empty, 1.80 Å from the N. Of the host's other atoms, these have drawn apart: In–O from 2.23 to 3.18 Å.", "atoms_as_element_x_y_z_spin": ["N 0.23 0.26 0.83 1.21", "O -0.60 -0.67 0.80 0.58", "O -1.79 -1.58 -2.07 0.00", "O 1.33 1.06 -2.08 0.01", "O -1.71 1.50 -1.75 0.00", "O 1.24 -2.03 -1.74 0.00", "In -0.29 2.33 2.12 0.03", "In 2.39 0.00 2.15 0.03", "O 1.12 1.28 3.40 0.03", "O 1.20 -1.49 3.08 0.01", "O -1.68 0.96 3.08 0.01", "In 1.99 2.30 -0.58 0.00"]}, "spin_on_all_atoms_by_element": {"HSE06": {"In": 0.08, "N": 1.21, "O": 0.71}, "DD-PBE0": {"In": 0.08, "N": 1.2, "O": 0.71}, "r²SCAN": {"In": 0.09, "N": 1.19, "O": 0.73}, "PBEsol": {"In": 0.11, "N": 1.11, "O": 0.78}, "PBEsol on the mesh": {"In": 0.12, "N": 1.11, "O": 0.78}}, "isotopes": {"¹⁴N": {"I": "1", "γ/2π_MHz/T": 3.078, "Q_barn": 0.02044, "natural_abundance_percent": 99.632, "tests_on_radicals": {"with s-like spin": {"all_electron_a_in_HSE06_MHz": 127, "VASP's_error_percent": {"HSE06": 2, "r²SCAN": 13, "PBEsol": 5}}, "with pure p spin": {"all_electron_a_in_HSE06_MHz": 26.2, "VASP's_error_percent": {"HSE06": 6, "r²SCAN": 67, "PBEsol": 22}}, "VASP's_error_in_b_in_HSE06_percent": 3}}, "¹¹⁵In": {"I": "9/2", "γ/2π_MHz/T": 9.386, "Q_barn": 0.77, "natural_abundance_percent": 95.71, "tests_on_radicals": {"with s-like spin": {"all_electron_a_in_HSE06_MHz": 3007, "VASP's_error_percent": {"HSE06": -3, "r²SCAN": 0, "PBEsol": 1}}, "with pure p spin": {"all_electron_a_in_HSE06_MHz": -489, "VASP's_error_percent": {"HSE06": -3, "r²SCAN": 2, "PBEsol": -2}}, "VASP's_error_in_b_in_HSE06_percent": 0}}, "¹⁷O": {"I": "5/2", "γ/2π_MHz/T": -5.774, "Q_barn": -0.0256, "natural_abundance_percent": 0.038, "tests_on_radicals": {"with s-like spin": {"all_electron_a_in_HSE06_MHz": -275, "VASP's_error_percent": {"HSE06": 3, "r²SCAN": 15, "PBEsol": 6}}, "with pure p spin": {"all_electron_a_in_HSE06_MHz": -58.8, "VASP's_error_percent": {"HSE06": 5, "r²SCAN": 69, "PBEsol": 19}}, "VASP's_error_in_b_in_HSE06_percent": 2}}}, "about_the_shells": "No symmetry was imposed on the runs. The approximate point group has those of the crystal's operations that keep the nearby atoms within 0.07 Å (0.2 Å in a flexible network, if its bonds match), and the main spins and their couplings within 15%, in HSE06 or on a mesh if one was run. Spins and tensors are averaged over it, since the supercell and its k-point often have less symmetry than the defect. Where they split like nuclei by more than that, the group found is too low. A shell is the nuclei of one element that lie about as far from the defect's middle and whose principal values match within about 5% of the largest, by symmetry or by chance. Its values are their mean, and its place, neighbours and axis are those of one of them. Only the defect's own atoms, those with the most spin and the most strongly coupled are given, and none that lies nearly as close to the defect's image in the next cell. The values are for one frozen structure, whose spin can be gathered on fewer atoms than ESR finds. A real centre that hops or tunnels between like distortions shows their average, and one on another of the host's sites may differ.", "approximate_point_group": "C1", "shells": [{"nucleus": "¹⁴N", "count": 1, "role": "the defect's own and the one with the most spin in HSE06", "place_Å": "0.23 0.26 0.83", "neighbours": "1 O at 1.24 Å and 2 In at 2.50 to 2.54 Å", "spin_on_each_atom": {"HSE06": 1.207, "DD-PBE0": 1.202, "r²SCAN": 1.187, "PBEsol": 1.109, "PBEsol on the mesh": 1.108}, "spin_in_its_sphere_in_HSE06": {"s": 0.03, "p": 0.779}, "isotropic_a_MHz": {"HSE06": 22.0, "DD-PBE0": 21.2, "r²SCAN": 37.8, "PBEsol": 14.8, "PBEsol on the mesh": 14.7}, "core's_part_of_a_in_HSE06_MHz": -31.7, "axial_b_MHz": {"HSE06": -16.6, "DD-PBE0": -16.5, "r²SCAN": -16.6, "PBEsol": -14.6, "PBEsol on the mesh": -14.6}, "principal_values_in_HSE06_MHz": [41.7, 35.4, -11.1], "axis_of_b_in_HSE06": "0.66 0.75 0.07", "quadrupole_coupling_eQVzz/h_MHz": {"HSE06": 1.72, "DD-PBE0": 1.72, "r²SCAN": 1.91, "PBEsol": 1.74, "PBEsol on the mesh": 1.73}, "η_in_HSE06": 0.84}, {"nucleus": "¹¹⁵In", "count": 1, "place_Å": "-0.29 2.33 2.12", "from_the_nearest_atom_with_the_most_spin_Å": 2.5, "neighbours": "5 O at 2.13 to 2.17 Å and 1 N at 2.50 Å", "spin_on_each_atom": {"HSE06": 0.031, "DD-PBE0": 0.031, "r²SCAN": 0.031, "PBEsol": 0.038, "PBEsol on the mesh": 0.038}, "spin_in_its_sphere_in_HSE06": {"s": 0.006, "p": 0.012, "d": 0.009}, "isotropic_a_MHz": {"HSE06": 71.9, "DD-PBE0": 73.2, "r²SCAN": 87.5, "PBEsol": 144, "PBEsol on the mesh": 143}, "axial_b_MHz": {"HSE06": 9.7, "DD-PBE0": 9.77, "r²SCAN": 9.33, "PBEsol": 10.5, "PBEsol on the mesh": 10.5}, "principal_values_in_HSE06_MHz": [91.3, 62.9, 61.5], "axis_of_b_in_HSE06": "-0.14 0.81 0.57", "quadrupole_coupling_eQVzz/h_MHz": {"HSE06": 199, "DD-PBE0": 198, "r²SCAN": 187, "PBEsol": 183, "PBEsol on the mesh": 184}, "η_in_HSE06": 0.38}, {"nucleus": "¹¹⁵In", "count": 1, "place_Å": "2.39 0.00 2.15", "from_the_nearest_atom_with_the_most_spin_Å": 2.54, "neighbours": "5 O at 2.10 to 2.20 Å and 1 N at 2.54 Å", "spin_on_each_atom": {"HSE06": 0.028, "DD-PBE0": 0.028, "r²SCAN": 0.028, "PBEsol": 0.035, "PBEsol on the mesh": 0.035}, "spin_in_its_sphere_in_HSE06": {"s": 0.003, "p": 0.011, "d": 0.008}, "isotropic_a_MHz": {"HSE06": 39.1, "DD-PBE0": 40.0, "r²SCAN": 49.6, "PBEsol": 92.7, "PBEsol on the mesh": 89.5}, "axial_b_MHz": {"HSE06": 8.94, "DD-PBE0": 9.01, "r²SCAN": 8.67, "PBEsol": 9.94, "PBEsol on the mesh": 9.9}, "principal_values_in_HSE06_MHz": [57.0, 30.8, 29.5], "axis_of_b_in_HSE06": "0.79 -0.08 0.60", "quadrupole_coupling_eQVzz/h_MHz": {"HSE06": 272, "DD-PBE0": 271, "r²SCAN": 258, "PBEsol": 254, "PBEsol on the mesh": 254}, "η_in_HSE06": 0.22}, {"nucleus": "¹⁷O", "count": 1, "place_Å": "-0.60 -0.67 0.80", "from_the_nearest_atom_with_the_most_spin_Å": 1.24, "neighbours": "1 N at 1.24 Å", "spin_on_each_atom": {"HSE06": 0.584, "DD-PBE0": 0.584, "r²SCAN": 0.58, "PBEsol": 0.581, "PBEsol on the mesh": 0.58}, "spin_in_its_sphere_in_HSE06": {"s": 0.01, "p": 0.46}, "isotropic_a_MHz": {"HSE06": -29.0, "DD-PBE0": -27.6, "r²SCAN": -42.4, "PBEsol": -12.4, "PBEsol on the mesh": -12.5}, "core's_part_of_a_in_HSE06_MHz": 42.7, "axial_b_MHz": {"HSE06": 26.3, "DD-PBE0": 26.2, "r²SCAN": 26.0, "PBEsol": 24.7, "PBEsol on the mesh": 24.7}, "principal_values_in_HSE06_MHz": [-56.6, -54.0, 23.5], "axis_of_b_in_HSE06": "0.66 0.75 0.01", "quadrupole_coupling_eQVzz/h_MHz": {"HSE06": -7.46, "DD-PBE0": -7.43, "r²SCAN": -7.42, "PBEsol": -6.81, "PBEsol on the mesh": -6.81}, "η_in_HSE06": 0.36}, {"nucleus": "¹¹⁵In", "count": 1, "place_Å": "-0.17 -2.87 2.14", "from_the_nearest_atom_with_the_most_spin_Å": 3.42, "neighbours": "5 O at 2.12 to 2.16 Å", "spin_on_each_atom": {"HSE06": 0.01, "DD-PBE0": 0.01, "r²SCAN": 0.011, "PBEsol": 0.014, "PBEsol on the mesh": 0.015}, "spin_in_its_sphere_in_HSE06": {"s": 0.002, "p": 0.004, "d": 0.003}, "isotropic_a_MHz": {"HSE06": 24.7, "DD-PBE0": 25.2, "r²SCAN": 34.4, "PBEsol": 48.1, "PBEsol on the mesh": 53.4}, "axial_b_MHz": {"HSE06": 3.18, "DD-PBE0": 3.24, "r²SCAN": 3.37, "PBEsol": 4.04, "PBEsol on the mesh": 4.06}, "principal_values_in_HSE06_MHz": [31.0, 21.8, 21.3], "axis_of_b_in_HSE06": "-0.13 0.81 -0.57", "quadrupole_coupling_eQVzz/h_MHz": {"HSE06": 252, "DD-PBE0": 251, "r²SCAN": 238, "PBEsol": 238, "PBEsol on the mesh": 238}, "η_in_HSE06": 0.3}, {"nucleus": "¹¹⁵In", "count": 1, "place_Å": "-2.88 -0.51 2.17", "from_the_nearest_atom_with_the_most_spin_Å": 3.47, "neighbours": "5 O at 2.09 to 2.18 Å", "spin_on_each_atom": {"HSE06": 0.009, "DD-PBE0": 0.009, "r²SCAN": 0.01, "PBEsol": 0.013, "PBEsol on the mesh": 0.013}, "spin_in_its_sphere_in_HSE06": {"s": 0.001, "p": 0.004, "d": 0.002}, "isotropic_a_MHz": {"HSE06": 9.78, "DD-PBE0": 10.0, "r²SCAN": 16.1, "PBEsol": 25.3, "PBEsol on the mesh": 25.5}, "axial_b_MHz": {"HSE06": 2.91, "DD-PBE0": 2.97, "r²SCAN": 3.12, "PBEsol": 3.81, "PBEsol on the mesh": 3.79}, "principal_values_in_HSE06_MHz": [15.6, 7.22, 6.53], "axis_of_b_in_HSE06": "0.78 -0.09 -0.62", "quadrupole_coupling_eQVzz/h_MHz": {"HSE06": 323, "DD-PBE0": 322, "r²SCAN": 307, "PBEsol": 308, "PBEsol on the mesh": 308}, "η_in_HSE06": 0.16}, {"nucleus": "¹⁷O", "count": 1, "place_Å": "1.12 1.28 3.40", "from_the_nearest_atom_with_the_most_spin_Å": 2.91, "neighbours": "4 In at 2.17 to 2.22 Å", "spin_on_each_atom": {"HSE06": 0.028, "DD-PBE0": 0.029, "r²SCAN": 0.031, "PBEsol": 0.036, "PBEsol on the mesh": 0.036}, "spin_in_its_sphere_in_HSE06": {"s": 0.002, "p": 0.022}, "isotropic_a_MHz": {"HSE06": -7.14, "DD-PBE0": -7.18, "r²SCAN": -8.27, "PBEsol": -9.63, "PBEsol on the mesh": -9.38}, "core's_part_of_a_in_HSE06_MHz": 1.77, "axial_b_MHz": {"HSE06": -1.57, "DD-PBE0": -1.58, "r²SCAN": -1.65, "PBEsol": -1.63, "PBEsol on the mesh": -1.61}, "principal_values_in_HSE06_MHz": [-10.3, -6.46, -4.68], "axis_of_b_in_HSE06": "0.23 0.31 0.92", "quadrupole_coupling_eQVzz/h_MHz": {"HSE06": -0.95, "DD-PBE0": -0.94, "r²SCAN": -0.94, "PBEsol": -0.92, "PBEsol on the mesh": -0.92}, "η_in_HSE06": 0.91}, {"nucleus": "¹¹⁵In", "count": 1, "place_Å": "2.65 2.28 4.60", "from_the_nearest_atom_with_the_most_spin_Å": 4.91, "neighbours": "6 O at 2.12 to 2.22 Å", "spin_on_each_atom": {"HSE06": 0.001, "DD-PBE0": 0.001, "r²SCAN": 0.002, "PBEsol": 0.003, "PBEsol on the mesh": 0.003}, "spin_in_its_sphere_in_HSE06": {"p": 0.001}, "isotropic_a_MHz": {"HSE06": 4.85, "DD-PBE0": 5.09, "r²SCAN": 7.92, "PBEsol": 17.1, "PBEsol on the mesh": 17.4}, "axial_b_MHz": {"HSE06": 0.54, "DD-PBE0": 0.55, "r²SCAN": 0.6, "PBEsol": 0.75, "PBEsol on the mesh": 0.74}, "principal_values_in_HSE06_MHz": [5.92, 4.36, 4.26], "axis_of_b_in_HSE06": "0.75 0.48 0.45", "quadrupole_coupling_eQVzz/h_MHz": {"HSE06": -108, "DD-PBE0": -108, "r²SCAN": -103, "PBEsol": -105, "PBEsol on the mesh": -104}, "η_in_HSE06": 0.73}], "zero_field_splitting": {"about": "It's for H = D(Sz² − S(S+1)/3) + E(Sx² − Sy²), and has only the electrons' magnetic dipole interaction, in one spin-polarised determinant. That leaves out spin–orbit coupling, which matters beside heavier atoms, or where two spins share one atom or a diatomic. It isn't corrected for spin contamination, which can change it by tens of per cent. A D or an E under about 150 MHz can be wholly the supercell's, and where E is near D/3, D's sign means little. Unless symmetry makes it zero, a small E beside a large D is rough, and is given only as a bound. It missed its check against 8 measured centres in diamond, SiC and h-BN: HSE06's median error in D's size was 42%, with 6 too large, and PBEsol's was 23%.", "D_MHz": {"HSE06": 33186, "DD-PBE0": 32886, "r²SCAN": 33410, "PBEsol": 26767}, "size_of_E_MHz": {"r²SCAN": "under 570"}, "axis_in_HSE06": "0.66 0.75 0.05"}, "agreement_between_methods": {"about": "Each is against HSE06. The overlap is 1 − Σ|s − s′|/Σ(|s| + |s′|) over all atoms, and is 1 where their spins are the same. The counts and the mean are over the shells above that have a principal value of 5 MHz or more in HSE06, and the mean is of the changes' sizes, in the principal value whose axis lies nearest to that of HSE06's largest. DD-PBE0 has nearly HSE06's share of exact exchange in this host, so their agreement is little test.", "DD-PBE0": {"overlap_of_the_atoms'_spins": 1.0, "shells_with_the_same_sign_of_a": "8 of 8", "same_strongest_shell": true, "mean_change_in_the_largest_principal_value_percent": 2}, "r²SCAN": {"overlap_of_the_atoms'_spins": 0.99, "shells_with_the_same_sign_of_a": "8 of 8", "same_strongest_shell": true, "mean_change_in_the_largest_principal_value_percent": 30}, "PBEsol": {"overlap_of_the_atoms'_spins": 0.95, "shells_with_the_same_sign_of_a": "8 of 8", "same_strongest_shell": true, "mean_change_in_the_largest_principal_value_percent": 83}}, "host_crystal": {"space_group": "Ia-3", "primitive_cell_Å": ["5.0785 5.0785 5.0785", "5.0785 -5.0785 -5.0785", "-5.0785 5.0785 -5.0785"], "supercell_matrix": [[-1, 1, 0], [-1, -1, -2], [-1, -2, -1]], "nearest_image_Å": 14.4}, "run_times": ["a rough start in PBEsol or PBEsol+U, an HSE06 relaxation, and the couplings in HSE06 and then in the three other methods, and in PBEsol on a mesh, in VASP (159 atoms): 20,233 s on 32 vCPUs (AMD EPYC)."]}